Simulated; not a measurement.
{"formula": "Pd6PtAu2", "space_group": "C2/m", "property": "Mössbauer parameters", "of": {"nucleus": "197Au"}, "method": {"name": "r²SCAN", "program": "dft", "known_error": "Those of linear gold(I) were 11 to 38% too small, and those of square-planar gold(III) up to 1.9 mm/s off, most of all where the measured one is near zero. These runs use the DFT code's usual PAW data, as the ground state did."}, "notes": ["The hyperfine field rests on the calculated magnetic order, leaves out its orbital and dipolar parts, which can be as large, and isn't given as a value. It has hardly been tested at this nucleus, and may be several times off.", "Spin–orbit coupling is left out, which can move the gradients at and beside Pt and Au. In our tests it moved some heavy elements' by next to nothing, and Bi's in Bi₂Se₃ by over half.", "The gradients are those of the magnetic state, whose order, uneven filling of the orbitals or slight distortion can give a site a gradient or an asymmetry that the structure's symmetry forbids."], "caution": "The crystal's structure or ground state is in some doubt; see the notes after the results.", "structure": {"cell": {"a": 8.869, "b": 3.957, "c": 8.415, "beta": 108.75}, "sites": [["Pd", "4i", 0.0032, 0, 0.6722], ["Pd", "4i", 0.3302, 0, 0.1076], ["Pd", "4i", 0.3391, 0, 0.7843], ["Pt", "2a", 0, 0, 0], ["Au", "4i", 0.3325, 0, 0.4416]], "relaxed_in": "r²SCAN", "starting_structure": "a calculated one from the Alexandria database"}, "values": {"sites": {"Au": {"isomer_shift_mm_per_s": null, "quadrupole_splitting_mm_per_s": -0.12, "Vzz_1e21_V_per_m2": -1.12, "asymmetry": 0.13, "Vzz_axis": "at 45° to its shortest bond (to Pd)", "contact_hyperfine_field_T": null}}}, "ground_state": {"method": "r²SCAN", "program": "dft", "energy_above_hull_meV_per_atom": 16, "magnetic_order": "ferromagnetic", "kind_of_order_is_decided_in_this_method": false}, "notes_on_the_results": {"notes": ["The parameters are for atoms at rest. Velocities are for the γ ray of 77.3 keV. The splitting has the sign of eQVzz, for the ground level's tabulated quadrupole moment Q of +547 mb (Stone, IAEA, INDC(NDS)-0833, 2021).", "At Au the isomer shift comes out as +0.60 mm/s.", "At Au the calculation gives a contact hyperfine field of −15.8 T, counted as positive along the crystal's net spin moment.", "By Löwdin's projections in the DFT code, Au's d orbitals hold 9.72 electrons, and dxy + dx²−y² − (dxz + dyz)/2 − dz² is 0.00, with z along the axis of Vzz. These counts move charge from anions to cations, so they compare only between sites with like neighbours, and to about 0.03 electron. A positive imbalance makes Vzz more positive, but uneven p orbitals, which aren't counted, often outweigh it.", "The isomer shift is against a source in Pt, from the density at the nucleus by a straight line that is fitted to the measured shifts of 12 sites. It misses those by nearly a fifth of their range, so the shift isn't given as a value.", "The remaining notes are on the crystal's structure and ground state.", "The magnetic order is undecided, since the lowest states are too close to rank with confidence. DFT often gives a metal weak moments that the real one lacks, so this one's may not be real.", "The moments vanish in a run with spin–orbit coupling, so the magnetic order that is given may exist only without it."]}, "run_times": {"this_property": ["r²SCAN single point with electric field gradients (9 atoms, 3,072 k-points, spin-polarised): 2.2 min on 16 vCPUs (Intel Xeon).", "r²SCAN single point with electric field gradients on a coarser k-mesh as a check (9 atoms, 1,512 k-points, spin-polarised): 2.1 min on 16 vCPUs (Intel Xeon).", "r²SCAN single point (9 atoms, 784 k-points, spin-polarised): 67 s on 16 vCPUs (AMD EPYC).", "Together these used 88 vCPU-minutes."]}}